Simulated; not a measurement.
{"formula": "Sr2Au4InGa3", "space_group": "P-4m2", "property": "optical response and colour of a metal", "method": {"name": "r²SCAN", "program": "dft", "known_error": "In our tests on 21 metals, its reflectance near 633 nm missed the measured one by 4 percentage points in the median, but by 19 to 28 in copper, TiN and AuAl₂, and in an earlier test by 38 in VN."}, "notes": ["The spectrum is that of independent particles, without local fields or spin–orbit coupling. The free electrons' damping isn't calculated, but taken as 0.1 eV. The transitions between bands are smeared by 0.1 eV, and their lifetimes, which would smooth peaks and dips, are left out.", "A reflectance is a flat surface's at normal incidence, and the colour is that of its mirror reflection in daylight. They and ε are means over polarisations. The film is free-standing and has that mean ε, and the sunlight is AM1.5G. The sphere is far smaller than the wavelength, and a value for a range is a mean over photon energy.", "r²SCAN puts the filled d bands of Au too high, so any transitions from them begin too low, in a true metal by some tenths of an eV.", "The lowest plasmon is taken as the first energy at which ε₁ rises through zero with an ε₂ under 2, or under 5 if that zero is sharp. The strongest peak of energy loss can lie far higher. Over 8 eV ε₁ often grazes zero, so the plasmon can be many eV wide, and another zero could have counted. Its energy hasn't been tested against measurement."], "values": {"unscreened_plasma_energy_of_free_electrons_eV": 5.23, "least_unscreened_plasma_energy_over_polarisations_eV": 3.84, "polarisation_of_plasmon_and_onset": "across c", "lowest_plasmon_eV": 11.47, "interband_onset_eV": null, "reflectance_percent": {"450 nm": 66, "550 nm": 71, "633 nm": 69, "650 nm": 68}, "permittivity_at_633_nm": {"ε1": -13, "ε2": 21}, "interband_ε2": {"0.5 eV": 92, "0.75 eV": 38, "1 eV": 27, "1.25 eV": 24, "1.5 eV": 23, "2 eV": 19, "3 eV": 5.0, "5 eV": 5.6}, "plasmonic_quality_−ε1/ε2_at_633_nm": 0.66, "colour_CIELAB": {"L*": 87, "a*": -2, "b*": 4, "C*": 4}, "sunlight_absorbed_by_an_opaque_piece_percent": 30, "daylight_through_a_10_nm_film_percent": 27, "width_of_hyperbolic_range_eV": 0.0, "absorption_of_a_small_sphere_in_water_um2_per_um3": {"400 to 700 nm": 26, "700 to 1350 nm": 4.8}, "mean_interband_ε2_from_800_to_2500_nm": 36}, "structure": {"cell": {"a": 4.518, "c": 10.877}, "sites": [["Sr", "2g", 0, 0.5, 0.2421], ["Au", "1a", 0, 0, 0], ["Au", "1b", 0.5, 0.5, 0], ["Au", "2g", 0, 0.5, 0.6442], ["In", "1c", 0.5, 0.5, 0.5], ["Ga", "1d", 0, 0, 0.5], ["Ga", "2g", 0, 0.5, 0.8793]], "relaxed_in": "r²SCAN", "starting_structure": "a calculated one from the Alexandria database"}, "ground_state": {"method": "r²SCAN", "program": "dft", "energy_above_hull_meV_per_atom": 6, "magnetic_order": "none"}, "notes_on_the_results": {"notes": ["The free electrons' plasma energy is 5.23 eV (5.8 across c and 3.8 along c). The plasmon is given for light polarised across c, where the crystal conducts best. With the transitions between bands, the lowest plasmon lies at 11.47 eV, where that polarisation's ε₁ rises through zero and ε₂, with the free electrons' part, is 1.2.", "Up to 8 eV, the mean ε₂ of the transitions between bands has a local peak of 5.9 at 4.6 eV. For light polarised across c, the ε₂ of the transitions between bands is already over 1 at 0.3 eV, the lowest energy that is looked at, so no onset is given. A clear window, in which it stays under 1 just above the plasmon, is looked for only where the plasmon lies under 5 eV.", "At 633 nm, depending on the polarisation, it reflects 70% across c and 67% along c, a contrast of 2 points by the unrounded values.", "Between 0.5 and 5 eV, a small sphere of it in water absorbs with its most prominent peak at 3.13 eV, where its cross-section for each volume is 73 μm² per μm³ and ε is −2.5 + 3.2i for the polarisation that absorbs most. The sphere's plasmon needs ε₁ near −3.5 and a small ε₂.", "From 3.34 eV to 4.63 eV, ε₁ is negative for one polarisation and positive for another. But to count as hyperbolic it has to be larger in size than ε₂ in both, and no such range is 0.05 eV wide. Within that stretch it comes nearest at 4.23 eV, where ε is −1.3 + 4.5i across c and 1.5 + 5.5i along c."]}, "run_times": {"this_property": ["r²SCAN single point with independent-particle optics (10 atoms, 256 k-points, 128-point k-mesh for the optics, 151 bands, k·p interpolation between the k-points): 2.9 min on 4 vCPUs (AMD EPYC)."]}}